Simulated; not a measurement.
{"formula": "Hg0.743Zn0.257Te", "space_group": "F-43m", "property": "random alloy", "of": {"alloy": "Hg1-xZnxTe", "x": 0.257}, "method": {"name": "r²SCAN+rVV10 on a special quasirandom cell of 70 atoms, at 0 K and without the entropy of mixing; the gap is HSE06's without spin–orbit coupling, self-consistent on one k-point, plus what a dense mesh adds in the end members, and with degenerate band edges averaged", "program": "The DFT code, and icet 4.0 for the arrangement", "known_error": "In our tests on 14 alloys of tetrahedral semiconductors, the gap (with spin–orbit coupling, where that was calculated) was on average 0.2 eV narrower than the measured one (mostly at low temperature); outside the nitrides the bowing was on average 0.1 eV off, and usually too small; and six alloys' interaction parameters lay on average 0.03 eV from those fitted to phase diagrams, usually above."}, "notes": ["The gap with spin–orbit coupling is HSE06's, less the 0.26 eV that the coupling takes from the end members' gaps in r²SCAN+rVV10, in proportion.", "HgTe's gap counts as negative, since its bands are inverted.", "The distances are means over each shared site's 4 nearest atoms.", "The formation energy is relative to solid Hg, hcp Zn and trigonal Te.", "Our list of phases has no other structure of this formula, so none was compared."], "structure": {"cell": {"a": 6.405}, "sites": [[{"Hg": 0.743, "Zn": 0.257}, "4a", 0, 0, 0], ["Te", "4c", 0.25, 0.25, 0.25]], "relaxed_in": "r²SCAN+rVV10", "starting_structure": "one between the relaxed HgTe and ZnTe, both begun in the structure of HgTe, which is a measured one from the Crystallography Open Database"}, "values": {"band_gap_eV": 0.47, "band_gap_with_spin_orbit_eV": 0.21, "gap_type": "direct", "valence_top_at": "Γ", "conduction_bottom_at": "Γ", "bowing_at_this_x_eV": 0.29, "end_members_gaps_in_this_structure_eV": {"HgTe": -0.09, "ZnTe": 2.32}, "mixing_energy_meV_per_atom": 6.8, "interaction_parameter_eV_per_shared_site": 0.071, "formation_energy_eV_per_atom": -0.25, "density_g_per_cm3": 7.42, "volume_Å3_per_atom": 32.85, "volume_above_vegards_law_percent": -0.3, "mean_nearest_neighbour_distances_Å": {"Hg–Te": 2.82, "Zn–Te": 2.65}}, "ground_state": {"method": "r²SCAN+rVV10", "program": "dft", "energy_above_hull_meV_per_atom": 7}, "notes_on_the_results": {"notes": ["r²SCAN+rVV10's own gap comes to 0.06 eV, which is too near zero to be told.", "The structure is the supercell's average, in HgTe's symmetry, and the atoms lie up to 0.26 Å from its sites. A learned potential took the relaxation's first steps, and DFT finished it."]}, "run_times": {"this_property": ["r²SCAN+rVV10 single point, 8 runs (2 atoms): from 4 s (9×9×9 k-mesh, light settings) to 38 s (9×9×9 k-mesh, spin-polarised, light settings) on 4 vCPUs (Intel Xeon), summing to 90 s.", "r²SCAN+rVV10 relaxation, 3 runs (2 atoms): from 5 s (6×6×6 k-mesh, 4 steps) to 98 s (11×11×11 k-mesh, 7 steps) on 4 vCPUs, summing to 1.9 min.", "r²SCAN+rVV10 relaxation (70 atoms, 2×2×2 k-mesh, 5 steps): 21 min on 16 vCPUs (Intel Xeon).", "r²SCAN+rVV10 single point with band energies, 7 runs (2 atoms): from 2 s (6×6×6 k-mesh, bands at 45 k-points) to 19 s (9×9×9 k-mesh, bands at 108 k-points) on 4 vCPUs, summing to 49 s.", "r²SCAN+rVV10 single point with band energies (70 atoms, 1 k-point, bands at 5 k-points): 2.7 min on 16 vCPUs (AMD EPYC).", "r²SCAN+rVV10 single point with density of states (2 atoms, 2,000 k-points): 17 s on 4 vCPUs (Intel Xeon).", "r²SCAN+rVV10+SOC single point with density of states (2 atoms, 2,000 k-points): 9 s on 16 vCPUs (Intel Xeon).", "r²SCAN+rVV10+SOC single point with band energies, 3 runs (2 atoms): from 12 s (35 k-points, bands at 5 k-points) to 50 s (2,000 k-points, bands at 8 k-points) on 4 vCPUs (Intel Xeon), summing to 76 s.", "The learned potential PET-MAD, first guess at the structure, which DFT may not use (2 atoms): 9 s on 4 vCPUs (Intel Xeon).", "The learned potential PET-MAD, relaxations of the shaken end members, with the choice of their supercell (70 atoms): 25 s on 4 vCPUs (Intel Xeon).", "HSE06 single point with band energies, 4 runs (2 atoms, bands at 5 k-points): from 8 s (35 k-points) to 25 s (6×6×6 k-mesh) on 16 vCPUs (AMD EPYC), summing to 58 s.", "icet and the learned potential PET-MAD, search for a special quasirandom structure, and its relaxation to start DFT from (70 atoms): 23 s on 4 vCPUs (AMD EPYC).", "HSE06 single point with unfolded bands (70 atoms, 1 k-point, bands at 2 k-points): 13 min on 32 vCPUs (AMD EPYC).", "Together these used 14 vCPU-hours.", "Of these, the runs added for a random alloy's supercell used 14 vCPU-hours.", "Its runs, timed or not, include those on its pure end members."]}}